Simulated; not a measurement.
{"formula": "Pr2(HPO3)3·H2O", "space_group": "P2_1/c", "property": "point defect", "of": {"defect": "S on O's site", "site": ["O", "4e", 0.1924, 0.6718, 0.6435]}, "method": {"name": "HSE06 supercell at one k-point, with the atoms held where r²SCAN left them after a search in PBEsol, and corrected for its size", "program": "VASP 6.6.1, with our DFT code for the band gap and the permittivities, and pydefect 0.10.1 for the correction", "known_error": "This sort of defect wasn't checked systematically, but donors' levels deeper than 0.1 eV were 0.3 eV from measured ones on average, and anion vacancies' 0.5 eV."}, "notes": ["An electron that might trap itself beside it wasn't sought. Only the nearest neighbours are listed, so longer bonds may be left out.", "The remaining notes are on the crystal's structure and ground state.", "Pr is calculated as trivalent, with its 4f electrons held in the core, so their moment and levels are left out. Its PAW file is pslibrary's, regenerated with an added f projector that was set by agreement with VASP.", "The gap in r²SCAN is usually too narrow, but the 4f levels that are left out, above all Pr's and Tb's, can really lie inside a wide gap, and make the real one narrower still."], "caution": "Some of these results are doubtful; see the notes after them.", "values": {"host_band_gap_eV": 7.43, "stable_charges": null, "transition_levels": [{"charges": "+2/0", "above_valence_band_eV": 1.34, "below_conduction_band_eV": 6.09}, {"charges": "0/-2", "above_valence_band_eV": null, "below_conduction_band_eV": null}]}, "structure": {"cell": {"a": 9.634, "b": 8.048, "c": 13.611, "beta": 113.51}, "sites": [["Pr", "4e", 0.0903, 0.2129, 0.4619], ["Pr", "4e", 0.317, 0.0791, 0.2676], ["H", "4e", 0.1439, 0.7453, 0.3339], ["H", "4e", 0.2784, 0.0713, 0.8298], ["H", "4e", 0.3053, 0.7294, 0.5213], ["H", "4e", 0.3603, 0.0307, 0.7515], ["H", "4e", 0.5026, 0.6077, 0.4794], ["P", "4e", 0.0446, 0.6159, 0.3289], ["P", "4e", 0.2678, 0.6953, 0.1001], ["P", "4e", 0.4447, 0.2489, 0.0542], ["O", "4e", 0.0571, 0.1682, 0.1142], ["O", "4e", 0.0609, 0.0885, 0.2895], ["O", "4e", 0.1398, 0.0362, 0.8797], ["O", "4e", 0.1444, 0.5641, 0.0446], ["O", "4e", 0.1924, 0.6718, 0.6435], ["O", "4e", 0.3362, 0.1894, 0.1052], ["O", "4e", 0.3447, 0.1165, 0.7973], ["O", "4e", 0.3431, 0.1557, 0.4529], ["O", "4e", 0.4115, 0.6185, 0.181], ["O", "4e", 0.4179, 0.6597, 0.8707]], "relaxed_in": "r²SCAN", "starting_structure": "a measured one from the Crystallography Open Database"}, "ground_state": {"method": "r²SCAN", "program": "our DFT code", "energy_above_hull_meV_per_atom": 29, "magnetic_order_without_4f_moments": "none"}, "notes_on_the_results": {"notes": ["Charges from +2 to −2 were calculated, in a supercell of 160 atoms whose images lie 12.6 Å apart. There, at one mean-value k-point, away from Γ, VASP relaxed 17 defect structures with PBEsol, and then, with r²SCAN, the best at each charge that the defect held. A relaxation stops, often at its first step in the second functional, once it is predicted to gain under 4 meV more in the first or 8 meV in the second, and that gain is counted. One that runs out of steps may have up to 50 meV left. The size correction (after Kumagai and Oba) uses a static permittivity of 6.5 to 7.5 by axis. Of three sites it is on the one that is lowest at a charge of 0, by 0.29 and 0.37 eV in PBEsol. Its other charges were started only there, and on another site its levels may differ. Of the ten sites that O has, only three were calculated.", "VASP then ran HSE06 on five of the defect's structures and on the perfect cell, with the atoms held. Those are the states that were stable in r²SCAN or might become so, and the hybrid hasn't tested any other charge. The valence-band top is the perfect cell's highest level, moved by r²SCAN's step from its k-point to the true top, and the gap of 7.4 eV is HSE06's by our DFT code. The 4f electrons of Pr are held in the core, so any band edge, level or trapping that they would bring is left out.", "The study in r²SCAN has these doubts. At a charge of −2, but for the move of the conduction-band bottom to HSE06's, electrons are bound hardly more deeply than in the perfect crystal, if at all, and may lie on the host. So that charge isn't counted. Whether a charge more negative than 0 is stable isn't known, since that turns on an energy that this method can't give. The hybrid ran only on its structures, so a level beside a charge of −2 isn't settled here either.", "As the Fermi level rises through the gap, the defect's charge seems to go from +2 to 0, then −2. (+2/0) lies 1.34 eV above the valence-band top and 6.09 eV below the conduction-band bottom. It takes more than one electron at once (negative U), and there the charge +1 lies 0.23 eV higher. (0/−2) isn't settled, and came out 6.10 eV above the valence-band top and 1.32 eV below the conduction-band bottom. It takes more than one electron at once (negative U), and there the charge −1 lies 0.64 eV higher.", "Counting from the valence-band top, the study from r²SCAN's energies, in the same gap, has (+2/0) at 1.27 eV; (0/−2) at 6.04 eV. Not all of that study's levels are settled.", "At a charge of 0, it has 1 P at 1.99 Å, 1 H at 2.76 Å and 2 Pr at 2.88 Å, where O had 1 P at 1.54 Å, 1 H at 2.37 Å and 2 Pr at 2.60 to 2.69 Å, and lies 0.5 Å off the site, and one H atom has moved 0.8 Å away from the defect's site. At a charge of −2, it has 1 H at 2.44 Å, 3 Pr at 2.68 to 2.95 Å and 2 P at 3.21 to 3.28 Å, where O had 2 P at 1.54 to 3.38 Å, 1 H at 2.37 Å and 2 Pr at 2.60 to 2.69 Å, and lies 1.1 Å off the site, and one P atom has moved 1.1 Å away from the defect's site. At a charge of +2, it has 1 O at 1.69 Å, where O had 1 P at 1.54 Å, and lies 1.2 Å off the site.", "HSE06 often makes so wide a gap too narrow, by a few tenths of an eV or, in the widest, by over 2 eV, so levels may lie further from one edge or both than is given, and one just inside the true gap may be missed."]}, "run_times": {"this_property": ["Our DFT code, r²SCAN single point (80 atoms, 12 k-points): 16 s on 16 vCPUs (Intel Xeon).", "Our DFT code, HSE06 single point with band energies (80 atoms, 9 k-points, bands at 2 k-points): 4.7 min on 32 vCPUs (Intel Xeon).", "Our DFT code, r²SCAN single point with band energies (80 atoms, 24 k-points, bands at 4 k-points): 43 s on 16 vCPUs (Intel Xeon).", "Our DFT code, r²SCAN DFPT Γ-point phonons, permittivity and Born charges with their ground state (80 atoms, 12 k-points): 75 min on 16 vCPUs (AMD EPYC).", "pydefect, finite-size charge corrections, 21 runs: 2 to 3 s each on 4 vCPUs (AMD EPYC), summing to 54 s.", "Its runs, timed or not, include those on the perfect crystal, and the semilocal search for the defect's structures."]}}